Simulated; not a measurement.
{"formula": "Lu2(CN2)3", "space_group": "R32", "property": "piezoelectric response", "method": {"name": "r²SCAN, from the Berry phases and stresses of strained cells, the Born charges and the vibrations at Γ, at 0 K", "program": "dft", "known_error": "In our tests of r²SCAN on three crystals like wurtzite, d₃₃ was 2 to 20% from the measured one, and a soft crystal's coefficients, or those whose electrons' and atoms' parts largely cancel, can be much further off."}, "notes": ["The coefficients are the independent ones of one domain, in Voigt's notation, with x along a and y in the plane of a and b. e is for a held strain, and d for a free crystal. Both change sign in the inverted crystal.", "The remaining notes are on the crystal's structure and ground state.", "A real form can lie above another if it is made at high pressure or temperature. DFT can also misrank two forms, as r²SCAN puts rutile above anatase, and hcp Co above bcc.", "The gap in r²SCAN is typically 20 to 30% too narrow, by our tests."], "caution": "Some of these results are doubtful; see the notes after them.", "structure": {"cell": {"a": 6.223, "c": 14.921}, "sites": [["Lu", "6c", 0, 0, 0.173], ["C", "9d", 0.2865, 0, 0], ["N", "18f", 0.0059, 0.4287, 0.5915]], "relaxed_in": "r²SCAN", "starting_structure": "a calculated one from the Materials Project"}, "values": {"largest_longitudinal_e_C_per_m2": 0.03, "largest_longitudinal_d_pC_per_N": 1.0, "largest_shear_d_pC_per_N": 2.3, "size_of_hydrostatic_d_pC_per_N": 0.0, "largest_longitudinal_g_mV_m_per_N": 23.0, "largest_thickness_coupling_k2_percent": 0.0, "largest_shear_thickness_coupling_k2_percent": 0.2, "largest_clamped_film_e31f_C_per_m2": 0.08, "largest_harvesting_figure_GPa": 0.15, "e_C_per_m2": {"e11": 0.03, "e14": 0.04}, "d_pC_per_N": {"d11": 1.0, "d14": 1.4}, "elastic_constants_GPa": {"C11": 91.8, "C12": 56.7, "C13": 86.2, "C33": 309, "C44": 28.3, "C14": -1.6}}, "ground_state": {"method": "r²SCAN", "program": "dft", "energy_above_hull_meV_per_atom": 47, "magnetic_order": "none"}, "notes_on_the_results": {"notes": ["The longitudinal e is largest in size along a, at +0.03 C/m². Of that, −0.25 comes from the electrons with the atoms held, and +0.28 from the atoms' shifts.", "A plate's most nearly longitudinal thickness vibration has a coupling k² of under 0.1%, however the plate is cut. A shear thickness vibration's k² is up to 0.2%, with the normal along (x, y, z) = (0.00, 0.98, 0.22). Its motion is along (x, y, z) = (1.00, 0.00, 0.00), with an e of 0.04 C/m² in size and a stiffness at zero field of 17.4 GPa. The static permittivity along that normal is 5.5.", "In a film that its substrate holds in the plane, the transverse coefficient e₃₁,f, which is the charge on its faces for a stretch in the plane, is up to 0.08 C/m² in size, with the film's normal along a. With that normal, e₃₁,f is −0.08 C/m² for a stretch along (x, y, z) = (0.00, 0.81, −0.59), against −0.01 for one across that. Of the −0.08, +0.34 comes from the electrons with the atoms held, and −0.42 from the atoms' shifts, to which the vibration at 373 cm⁻¹ (79% N and 17% C, by kinetic energy) gives −0.23. The harvesting figure e₃₁,f²/ε is up to 0.15 GPa, with the normal along a, where the film's relative permittivity is 5.1.", "In size, the largest longitudinal d is 1.0 pC/N, along a. The largest voltage coefficient g of a plate with electrodes on its faces, which is d over the free crystal's permittivity, both along its normal, is 23.0 mV m/N, along a. The largest shear coefficient of any cut is 2.3 pC/N in size, with the field along (x, y, z) = (0.00, 0.96, 0.29), and the shear in a plane that contains the field. The crystal isn't polar, so an equal pressure on all sides gives no polarisation.", "No total e here reaches 0.1 C/m², and two programs' values can differ by 0.02 C/m², so e and the figures that follow from it are rough.", "The remaining notes are on the crystal's structure and ground state.", "The crystal lies 47 meV per atom above another structure of this formula, a measured one (COD 4306067) in space group R-3c."]}, "run_times": {"this_property": ["r²SCAN DFPT Γ-point phonons, permittivity and Born charges with their ground state (11 atoms, 4×4×4 k-mesh, further k-points of its own for the field's response): 28 s on 16 vCPUs (Intel Xeon).", "r²SCAN single point with Berry-phase polarisation, 5 runs (11 atoms, 4×4×4 k-mesh): 6 to 9 s each on 4 vCPUs (Intel Xeon), summing to 42 s.", "Together these used 10 vCPU-minutes."]}}